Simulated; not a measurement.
{"formula": "Li8PuS6", "space_group": "R-3", "property": "refractive index and optical absorption", "method": {"name": "r²SCAN by independent particles, moved to HSE06's gap, without excitons, local fields, phonons or spin–orbit coupling", "program": "dft", "known_error": "We have no test on magnets, and in our tests on 54 other crystals with direct gaps over 1.2 eV, it missed the refractive index measured below the gap by 3% on average."}, "notes": ["Spin–orbit coupling, which is left out, splits a partly filled f shell, and may change the gap and this spectrum markedly.", "The onsets share the error of HSE06's gap. We have no test on such magnets, and in our tests on four magnetic dioxides of actinides HSE06 missed the measured gap by 0.3 eV on average.", "Coordinates of k are in the reciprocal axes of the conventional cell.", "The remaining notes are on the crystal's structure and ground state.", "A partly filled 5f shell has several states in r²SCAN, and a calculation can end in one that is up to 0.1 eV per atom above the lowest, with another gap and another ranking of the magnetic orders.", "r²SCAN puts the filled 5f levels of plutonium too high and the empty ones too low, so the real gap may be much wider than r²SCAN's.", "r²SCAN can choose the wrong magnetic order, or give one to a crystal that really has none."], "caution": "Some of these results are doubtful; see the notes after them.", "values": {"refractive_index_at_long_wavelengths": 2.16, "electronic_permittivity": 4.66, "refractive_index_at_589_nm": 2.33, "refractive_index_at_589_nm_by_polarisation": {"across c": 2.33, "along c": 2.34}, "birefringence_at_long_wavelengths": 0.05, "birefringence_at_589_nm": 0.112, "abbe_number": null, "onset_of_direct_absorption_at_1_per_μm_eV": 2.22, "onset_above_band_gap_eV": 0.11, "onset_of_direct_absorption_at_10_per_μm_eV": 3.03, "direct_absorption_at_589_nm_per_μm": 0, "efficiency_of_an_ideal_solar_cell_0.5_μm_thick_by_direct_absorption_percent": 16.1}, "structure": {"cell": {"a": 6.839, "c": 19.157}, "sites": [["Li", "6c", 0, 0, 0.3379], ["Li", "18f", 0.0092, 0.3528, 0.8773], ["Pu", "3a", 0, 0, 0], ["S", "18f", 0.0061, 0.3255, 0.081]], "relaxed_in": "r²SCAN", "starting_structure": "a calculated one from the Alexandria database"}, "ground_state": {"method": "r²SCAN", "program": "dft", "energy_above_hull_meV_per_atom": 6, "magnetic_order": "ferromagnetic", "kind_of_order_is_decided_in_this_method": false}, "notes_on_the_results": {"notes": ["Every transition is moved up by 1.21 eV, which makes the least direct gap 2.20 eV, as in HSE06. The band gap in HSE06 is 2.12 eV, and without phonons nothing is absorbed between the two.", "The transition across r²SCAN's least direct gap, at the zone-boundary point k = (0.5, 0, 0.5), is forbidden or nearly so: its Kane energy 2|p|²/m is under 0.01 eV. The first transition at that point whose mean Kane energy is 1 eV or more lies 2.92 eV higher.", "The polarisations' onsets lie close together: their spread, from where one reaches 1 per μm to where all do, is 0.05 eV.", "Up to 9 eV, the mean ε₂, smoothed by 0.1 eV, has peaks of 1.8 at 3.2 eV, 2.1 at 4.4 eV, 3.4 at 5.6 eV and 5.0 at 7.1 eV.", "The mean index rises by 0.1171 from 656 to 486 nm, for an Abbe number of 11.4, which doesn't count, since the crystal absorbs at or near those wavelengths.", "Sunlight (AM1.5G) offers 12.2 mA/cm² above the band gap of 2.12 eV, of which a film 500 nm thick on a mirror, with no reflection at its front, absorbs 9.7 by direct transitions. With only the radiative loss of a perfect absorber with that gap, a film's efficiency would be 16.1%. That is as uncertain as the absorption near the edge.", "The shift exceeds the gap that it corrects, so the strength of the absorption near the edge is uncertain. Where that absorption is strong, the index is uncertain too, even at long wavelengths. In a magnet one shift for all transitions is crude, and those within an ion's own shell, which colour many such crystals, are missing. Its magnetic order, with its orbitals, has less symmetry than the given structure, and so adds to any difference between polarisations. Domains, or warmth, would average that part out. With Pu, spin–orbit coupling could lower the edge by anything from almost nothing to about 1.2 eV, and no value from this spectrum is corrected for that. If p, d or f levels of Pu form a band edge, spin–orbit coupling mixes them, which can brighten a weak or forbidden transition, though not one that parity forbids. r²SCAN misplaces the f levels of Pu, so the transitions from or to them are unreliable.", "The order of its spins splits polarisations that the given structure makes alike, so the spread of the onsets is unsure, and the birefringence may owe something to that order.", "The remaining notes are on the crystal's structure and ground state.", "The ground state's moments on plutonium are the spins alone, without the orbital moments that spin–orbit coupling brings. The real moments on plutonium, and their order, may be quite different, or they may vanish.", "The magnetic order is undecided, since the lowest states are too close to rank with confidence.", "The gap depends on the order: in r²SCAN and on the same k-points, another state, with opposed spins and no net moment, has a gap that is 0.12 eV wider.", "A distortion to a lower symmetry strains the crystal by up to 0.4% and shifts atoms by up to 0.01 Å, which is averaged out in the structure that is given."]}, "run_times": {"this_property": ["HSE06 single point with band energies, 2 runs (15 atoms, 3×3×3 k-mesh, bands at 7 k-points, spin-polarised): 7.3 to 11 min each on 16 vCPUs (Intel Xeon).", "PBEsol+U single point, 2 runs (15 atoms, 12 k-points, spin-polarised): 4 to 31 s each on 4 vCPUs (AMD EPYC).", "PBEsol+U search for the lowest filling of the orbitals (15 atoms, 12 k-points, spin-polarised, light settings): 43 s on 4 vCPUs (AMD EPYC).", "r²SCAN single point with independent-particle optics, 2 runs (15 atoms, 168 k-points, spin-polarised): 78 s (1 k-point for the optics, 33 empty bands) and 9.3 min (65 empty bands, k·p interpolation between the k-points) on 16 vCPUs (Intel Xeon).", "Together these used 7.7 vCPU-hours."]}}